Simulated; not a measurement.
{"formula": "ZnBeO2", "space_group": "I-42d", "property": "Seebeck coefficient against doping and temperature", "of": {"carriers": "holes"}, "method": {"name": "Boltzmann equation at a constant relaxation time, on r²SCAN's bands with spin–orbit coupling", "program": "The DFT code and BoltzTraP2 26.3.1", "known_error": "In our only tests with gaps over 1 eV in r²SCAN, on three oxides and TiCoSb, whose gaps reach 2.2 eV, it fell short of all 14 measured coefficients, typically by a third."}, "notes": ["BoltzTraP2 interpolated the bands from 157 k-points that symmetry leaves distinct, and misses further points near the edges by about 1 meV.", "Each mass is that of one parabolic band with as many holes and the same conductivity or Seebeck coefficient.", "The values without an axis are for grains of all orientations side by side.", "While one sign of carrier conducts, the coefficient depends on how the relaxation time changes with energy, and not on its length. The second set of values has scattering in proportion to the density of states, which in doped crystals missed measurements by more, nearly always falling short, and sometimes had the wrong sign.", "Doping only moves the Fermi level in the static crystal's bands, which is crude at 10²¹ per cm³. Phonon drag and polarons are left out, and whether the crystal can be so doped or so heated isn't calculated.", "The remaining notes are on the crystal's structure and ground state.", "The gap in r²SCAN is typically 20 to 30% too narrow, by our tests."], "caution": "Some of these results are doubtful; see the notes after them.", "structure": {"cell": {"a": 4.256, "c": 7.915}, "sites": [["Zn", "4a", 0, 0, 0], ["Be", "4b", 0, 0, 0.5], ["O", "8d", 0.312, 0.25, 0.125]], "relaxed_in": "r²SCAN", "starting_structure": "a calculated one from the Materials Project"}, "values": {"net_doping_per_cm3": [1e+18, 1e+19, 1e+20, 1e+21], "seebeck_coefficient_microvolt_per_K": {"300 K": [639, 443, 266, 141], "600 K": [798, 600, 405, 224], "900 K": [860, 662, 464, 272]}, "seebeck_coefficient_with_scattering_by_density_of_states_microvolt_per_K": {"300 K": [504, 308, 132, 41], "600 K": [657, 460, 267, 110], "900 K": [749, 551, 355, 176]}, "seebeck_coefficient_by_axis_microvolt_per_K": {"a": {"300 K": [665, 469, 286, 146], "600 K": [809, 611, 415, 231], "900 K": [867, 668, 471, 277]}, "c": {"300 K": [604, 408, 235, 129], "600 K": [775, 577, 383, 210], "900 K": [845, 647, 450, 259]}}, "conductivity_over_relaxation_time_1e18_per_ohm_m_s": {"300 K": [0.014, 0.14, 1.4, 12], "600 K": [0.011, 0.11, 1.1, 9.7], "900 K": [0.0086, 0.085, 0.85, 8.1]}, "conductivity_over_relaxation_time_by_axis_1e18_per_ohm_m_s": {"a": {"300 K": [0.012, 0.12, 1.2, 12], "600 K": [0.011, 0.11, 1.1, 10], "900 K": [0.0089, 0.089, 0.89, 8.6]}, "c": {"300 K": [0.018, 0.18, 1.6, 11], "600 K": [0.011, 0.11, 1.0, 9.0], "900 K": [0.0078, 0.078, 0.77, 7.2]}}, "fermi_level_below_the_valence_band_top_eV": {"300 K": [-0.11, -0.05, 0.01, 0.1], "600 K": [-0.32, -0.2, -0.08, 0.05], "900 K": [-0.56, -0.38, -0.2, -0.01]}, "conductivity_mass_in_electron_masses": {"300 K": [2.0, 2.0, 2.1, 2.4], "600 K": [2.7, 2.7, 2.7, 2.9], "900 K": [3.3, 3.3, 3.3, 3.5]}, "seebeck_mass_in_electron_masses": {"300 K": [3.1, 3.1, 3.6, 5.6], "600 K": [5.3, 5.3, 5.4, 5.9], "900 K": [5.7, 5.7, 5.7, 5.8]}, "highest_power_factor_over_relaxation_time_1e10_W_per_m_K2_s": {"300 K": 23, "600 K": 49, "900 K": 60}, "doping_at_that_power_factor_per_cm3": {"300 K": 1e+21, "600 K": 1e+21, "900 K": 1e+21}, "seebeck_coefficient_at_that_power_factor_microvolt_per_K": {"300 K": 141, "600 K": 224, "900 K": 272}, "gap_of_these_bands_eV": 3.37}, "ground_state": {"method": "r²SCAN", "program": "dft", "energy_above_hull_meV_per_atom": 43, "magnetic_order": "none"}, "notes_on_the_results": {"notes": ["The bands have a gap of 3.37 eV, against a gap of 3.37 eV without spin–orbit coupling.", "Within 0.3 eV of their top, the valence bands have maxima at Γ (one valley) and at Γ (one valley, shared by 2 bands, 0.20 eV lower).", "The highest power factor is sought among the dopings of 10¹⁷ to 10²¹ per cm³ that give the coefficient the carriers' own sign, and leave the Fermi level within 0.5 eV of the gap. At 300, 600 and 900 K it is still rising at one of those limits."]}, "run_times": {"this_property": ["r²SCAN+SOC single point with band energies, 2 runs (8 atoms, 128 k-points): 7 s (bands at 66 k-points) and 8 s (bands at 94 k-points) on 16 vCPUs (AMD EPYC).", "r²SCAN+SOC single point with band energies (8 atoms, 128 k-points, bands at 21 k-points): 9 s on 4 vCPUs (AMD EPYC).", "BoltzTraP2, band interpolation and Boltzmann transport (8 atoms, 10 bands, 157 irreducible k-points): 13 s on 4 vCPUs (AMD EPYC).", "BoltzTraP2, band interpolation and search for valleys (8 atoms, 10 bands, 157 irreducible k-points): 5 s on 4 vCPUs (AMD EPYC).", "Together these used 5.8 vCPU-minutes."]}}